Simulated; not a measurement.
{"formula": "TiMoF6", "space_group": "C2/m", "property": "magnetic ground state among collinear orders", "method": {"name": "r²SCAN+U (U = 1.4 eV on Ti and 2.7 eV on Mo)", "program": "dft", "known_error": "On oxides and halides with a U in our tests, it told rightly whether a magnet has a net moment or is an antiferromagnet in 158 of 184, missed measured ordered moments by 0.3 μB on average, and gave an order to 10 of 11 that really have none. Its competing phases and elements may have used any of our builds. Put on one zero, their energies agreed within 0.13 meV per atom in nine of ten, but about one magnetic run in fifty ended in another state."}, "notes": ["The moments are spins alone, and a site's is that within a sphere whose radius is about 0.4 of its atom's shortest bond. That holds only a third to three quarters of a 4d or 5d ion's spin.", "The gap in r²SCAN+U may be too narrow, but a U on Mo or W can also open a gap in a crystal that is really a metal.", "With a U, an order of the d orbitals can distort a crystal far more than it really does."], "caution": "Some of these results are doubtful; see the notes after them.", "structure": {"cell": {"a": 7.855, "b": 8.085, "c": 5.58, "beta": 134.69}, "sites": [["Ti", "2a", 0, 0, 0], ["Mo", "2b", 0, 0.5, 0], ["F", "4g", 0, 0.2465, 0], ["F", "4i", 0.1902, 0, 0.8986], ["F", "4i", 0.297, 0, 0.4927]], "relaxed_in": "r²SCAN+U (U = 1.4 eV on Ti and 2.7 eV on Mo)", "starting_structure": "a calculated one from the Open Quantum Materials Database"}, "values": {"magnetic_order": "antiferromagnetic", "kind_of_order_is_decided_in_this_method": false, "net_moment_μB_per_formula_unit": 0.0, "site_moments_μB": {"Ti": [0.71, -0.71], "Mo": [1.73, -1.73]}, "list_of_orders": [{"order": "Mo opposed to Ti (spins opposed in all of the Mo–Ti pairs at 4.02 Å, all at 4.05 Å, none of the Ti–Ti pairs at 5.61 Å and none at 5.77 Å)", "energy_meV_per_magnetic_atom": -22}, {"order": "spins opposed in 3/4 of the Mo–Ti pairs at 4.02 Å, all at 4.05 Å, half of the Ti–Ti pairs at 5.61 Å and half at 5.77 Å", "energy_meV_per_magnetic_atom": -21}, {"order": "the ground state's order (spins opposed in half of the Mo–Ti pairs at 4.02 Å, all at 4.05 Å, all of the Ti–Ti pairs at 5.61 Å and all at 5.77 Å)", "energy_meV_per_magnetic_atom": -20}, {"order": "parallel spins", "energy_meV_per_magnetic_atom": 0}]}, "ground_state": {"method": "r²SCAN+U", "program": "dft", "energy_above_hull_meV_per_atom": 15}, "notes_on_the_results": {"notes": ["By their coarse meshes of k-points, the list's energies can be several meV off.", "The crystal's relaxation began in space group Fm-3m with 8 atoms in the primitive cell, and didn't keep that symmetry.", "The magnetic order is undecided, since the order that was lowest in rougher runs has no final run on this structure. The values are for the lowest that has one. Spins are parallel out to 3.93 Å, and opposed in all of the Mo–Ti pairs at 3.97 Å and in all at 4.04 Å. The pairs that F bridges at over 140° are Mo–F–Ti at 3.93 Å (157°), all parallel; and Mo–F–Ti at 3.97 Å (157°) and 4.04 Å (180°), all opposed.", "This is the lowest state found from 13 collinear starts. The list's distances and energies, per Ti or Mo atom, are from rougher runs with fewer k-points, on the structure to which parallel spins first relaxed. With the two compared states relaxed and with the full k-points, this state lies 24 meV per Ti or Mo atom below parallel spins. The order that is lowest in the list ends 17.1 meV per Ti or Mo atom above this one. It seems to lack the change of structure that this one has. So that difference may be no coupling of the spins, and the pattern of the opposed spins is in doubt. The list leaves out further states, from −18.2 up.", "Parallel spins gain 15.0 meV per Ti or Mo atom by a distortion that changes the crystal's symmetry, to which an opposed order led, and the comparison allows for that.", "The electrons with a U may settle in several states, and this is the lowest that a search found in this cell. The orbitals with a U have less symmetry than the starting structure, and the atoms were free to follow. A run that starts from free atoms' orbitals, with high parallel spins, ends instead in a metal. That lies 76 meV per atom above the lowest state that a search of the orbitals finds, with both on a starting guess that a learned potential had relaxed and DFT hadn't."]}}